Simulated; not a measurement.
{"formula": "ScZr2Cu3", "space_group": "P4/mmm", "property": "magnetic ground state among collinear orders", "method": {"name": "r²SCAN", "program": "dft", "known_error": "On metals with no moment on V to Ni or in an f shell in our tests, it told rightly whether a magnet has a net moment or is an antiferromagnet in 4 of 7, gave moments to 7 of 18 that have no magnetic order, and made weak magnets' moments several times too large. Its competing phases and elements may have used any of our builds. Put on one zero, their energies agreed within 0.13 meV per atom in nine of ten, but about one magnetic run in fifty ended in another state."}, "notes": ["The moments are spins alone, and a site's is that within a sphere whose radius is about 0.4 of its atom's shortest bond.", "A label such as Cu1 counts that element's sites, in the structure's order.", "r²SCAN can give a metal moments that are too large, or that the real one lacks, and can choose the wrong order."], "caution": "Some of these results are doubtful; see the notes after them.", "values": {"magnetic_order": "antiferromagnetic", "kind_of_order_is_decided_in_this_method": false, "net_moment_μB_per_formula_unit": 0.0, "site_moments_μB": {"Zr": [0.39, -0.39], "Cu1": [0.08, -0.08], "Cu2": [0.06, -0.06]}, "list_of_orders": [{"order": "the ground state's order (spins opposed in none of the Zr–Zr pairs at 3.26 Å and 1/5 at 6.51 Å)", "energy_meV_per_magnetic_atom": -3.3}, {"order": "parallel spins", "energy_meV_per_magnetic_atom": 0}, {"order": "spins opposed in 1/5 of the Zr–Zr pairs at 3.26 Å and 2/5 at 6.51 Å", "energy_meV_per_magnetic_atom": 11.9}, {"order": "spins opposed in 1/5 of the Zr–Zr pairs at 3.26 Å and 1/5 at 6.51 Å", "energy_meV_per_magnetic_atom": 23}]}, "structure": {"cell": {"a": 3.254, "c": 9.753}, "sites": [["Sc", "1a", 0, 0, 0], ["Zr", "2g", 0, 0, 0.333], ["Cu", "1d", 0.5, 0.5, 0.5], ["Cu", "2h", 0.5, 0.5, 0.1648]], "relaxed_in": "r²SCAN", "starting_structure": "a calculated one from the Alexandria database"}, "ground_state": {"method": "r²SCAN", "program": "dft", "energy_above_hull_meV_per_atom": 37}, "notes_on_the_results": {"notes": ["By their coarse meshes of k-points, the list's energies can be several meV off.", "The magnetic order is undecided, since the lowest states are too close to rank with confidence. One of them has a net moment of 1.4 μB per formula unit, and the values are for another. Spins are parallel out to 5.64 Å, and opposed in 1/5 of the Zr–Zr pairs at 6.51 Å and in 1/4 at 7.27 Å. The spins form (001) layers 3.3 to 6.5 Å apart, two up and two down.", "This is the lowest state found from 14 collinear starts. The list's distances and energies, per Zr, are from rougher runs with fewer k-points, on the structure relaxed from parallel spins. With the full k-points, and relaxed only where that promised a gain, this state lies 3.4 meV per Zr below parallel spins. Relaxing this order promised next to no gain, so its structure is the one to which the parallel start relaxed. The list leaves out further states, from +28 up."]}}